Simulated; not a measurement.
{"material": "amorphous Sn₅₂In₂₆Ga₂₂ oxide", "nominal_atomic_percent": {"Ga": 7.97, "In": 9.42, "O": 63.77, "Sn": 18.84}, "how_its_cells_were_made": "The learned potential PET-MAD-S 1.6 cooled 6 melts of about 101 atoms (starting temperature 3500 to 4000 K) at 78 to 250 K/ps, with its pressure corrected to DFT's, to 45% of their starting temperature, and then to 300 K in a few ps. VASP, in r²SCAN+rVV10 without spin, then relaxed each glass's atoms and volume at 0 K. Springs kept the hot anions from pairing. So fast a quench leaves more disorder than a real glass has, and the composition may really crystallise or unmix.", "cell": "Number 2 of 6. One cell's values scatter about the glass's.", "atoms_in_the_cell": {"Ga": 8, "In": 10, "O": 65, "Sn": 19}, "structure": {"method": "A learned potential's quench, last relaxed in r²SCAN+rVV10 by our DFT code.", "cubic_cell_side_angstrom": 10.903, "positions_angstrom": {"Ga": [[0.36, 3.01, 10.74], [7.93, 8.92, 10.29], [0.42, 7.93, 0.42], [7.03, 0.5, 6.06], [4.79, 1.47, 7.51], [2.08, 6.12, 4.76], [1.93, 7.87, 9.02], [8.96, 4.89, 5.25]], "In": [[5.14, 9.08, 8.24], [1.12, 1.6, 3.72], [4.51, 0.93, 3.4], [5.81, 4.14, 4.94], [9.94, 10.63, 1.3], [8.38, 1.63, 10.11], [4.67, 1.71, 10.56], [2.05, 0.31, 0.69], [8.97, 5.7, 10.29], [7.78, 6.82, 7.44]], "O": [[9.68, 9.15, 7.26], [1.49, 3.98, 1.11], [10.34, 3.86, 6.1], [6.19, 2.19, 6.47], [5.28, 4.34, 7.06], [7.46, 4.19, 9.84], [1.96, 7.05, 10.86], [7.66, 2.31, 1.41], [7.41, 7.82, 2.78], [1.96, 6.2, 8.24], [0.59, 9.92, 10.83], [0.45, 3.53, 8.93], [10.2, 1.45, 0.16], [9.69, 5.62, 3.49], [1.71, 4.73, 3.56], [0.75, 10.84, 2.51], [8.75, 1.18, 5.37], [9.81, 4.01, 0.5], [5.19, 7.71, 1.0], [4.43, 5.3, 9.55], [9.67, 5.77, 8.31], [0.22, 0.94, 8.15], [8.87, 10.43, 9.69], [0.96, 9.21, 5.12], [9.07, 8.75, 0.88], [6.49, 0.84, 4.15], [10.28, 2.68, 3.12], [1.59, 9.48, 8.02], [3.03, 1.01, 7.07], [0.58, 6.45, 5.84], [7.86, 3.62, 4.42], [0.78, 1.17, 5.67], [2.93, 7.62, 4.0], [2.86, 10.81, 4.3], [4.72, 3.35, 0.82], [6.11, 4.47, 2.75], [5.78, 10.86, 7.46], [3.78, 8.16, 9.53], [3.71, 10.82, 10.21], [3.94, 5.71, 1.85], [8.79, 6.76, 5.64], [2.69, 1.83, 2.29], [5.71, 6.3, 4.44], [5.83, 7.51, 7.06], [3.52, 6.09, 5.93], [7.68, 4.8, 6.72], [3.97, 2.61, 8.73], [1.92, 1.95, 10.35], [0.51, 8.1, 2.32], [3.01, 9.55, 1.62], [0.03, 7.94, 9.47], [6.23, 9.59, 10.13], [2.15, 3.87, 7.07], [9.43, 8.81, 3.97], [4.22, 3.03, 4.0], [6.42, 1.9, 9.43], [10.24, 6.4, 0.98], [5.35, 9.12, 3.86], [3.74, 9.09, 6.52], [7.83, 7.33, 9.44], [7.34, 5.85, 0.99], [8.44, 0.04, 2.68], [7.45, 9.64, 5.77], [5.26, 0.42, 1.5], [8.65, 2.26, 8.07]], "Sn": [[10.66, 9.89, 8.85], [1.9, 9.2, 3.26], [0.41, 5.07, 7.51], [6.95, 3.45, 8.0], [10.24, 8.15, 5.69], [4.67, 7.79, 5.3], [8.26, 1.94, 3.4], [3.83, 6.56, 0.0], [4.75, 9.63, 0.59], [3.28, 3.84, 2.31], [9.37, 7.43, 2.51], [2.18, 10.34, 6.24], [3.63, 5.14, 7.72], [6.69, 3.95, 0.9], [10.06, 1.9, 6.67], [10.81, 4.54, 2.23], [1.96, 2.22, 8.34], [5.95, 6.46, 2.46], [7.34, 9.58, 3.83]]}}, "density": {"method": "The volume that VASP's r²SCAN+rVV10 gave after the learned potential's quench.", "known_error": "It was 4% from the measured density (root mean square) in 45 oxide glasses and dense films.", "g_per_cm3": 6.41}, "thermal_conductivity": {"method": "Calculated by the harmonic theory of Allen and Feldman, in r²SCAN+rVV10 without spin, by our plane-wave PAW DFT code. That relaxed the cell's atoms again at its volume, to 0.003 eV/Å, and found its force constants by perturbation theory, at 500 eV and Γ. They were interpolated to 4×4×4 wavevectors, with the long-ranged forces of the Born charges. A mode's diffusivity sums its couplings to the others by the heat flux, and we gave that sum's delta function a Gaussian's standard deviation of 1 meV, which is four spacings of the lower half of the modes. The modes have Bose–Einstein statistics, and the structure is frozen at every temperature. Anharmonicity, the long free paths of sound waves, any electrons' heat and a film's interfaces are left out.", "known_error": "It usually reads low, and it failed its check on films. For about 55 bulk oxide glasses at room temperature, it gave a median 0.8 of the measured value, and 0.65 to 1.1 for eight in ten. About a quarter of those were measured as diffusivities, which we multiplied by our own heat capacities. For 19 oxide and nitride films the median was 0.8 too, but that range was 0.5 to 1.6, and it predicted the changes between one laboratory's films no better than assuming none. In–Zn and In–Ga–Zn oxides read 0.45 to 0.75, and no oxide of Hf or Zr could be checked. Other temperatures are nearly unchecked, and the cold values can be much lower still, as Si₃N₄'s was at 100 K.", "at_300_k_w_per_m_k": 0.854, "along_x_y_and_z_at_300_k_w_per_m_k": [0.867, 0.833, 0.863], "by_temperature_w_per_m_k": {"100 K": 0.47, "150 K": 0.623, "200 K": 0.729, "250 K": 0.803, "300 K": 0.854, "400 K": 0.918, "500 K": 0.953, "600 K": 0.974}}, "dielectric_response": {"method": "Perturbation theory in r²SCAN+rVV10 by our DFT code, on a shifted 2×2×2 mesh, with the ions' part from the harmonic modes at Γ. One soft mode can dominate that part in a cell.", "known_error": "These weren't themselves checked against measurements. In 356 oxide cells both constants were a median 2% above those of a method in VASP, whose static constant erred by about 25% against measured oxides. That one was 1.6 to 1.8 times too high for five of nine films with much La or Zr, and only 0.4 to 0.6 of the four highest measured constants, those of Nb₂O₅, SrTa₂O₆, LaLuO₃ and a bismuth borate.", "electronic_dielectric_constant": 4.29, "static_dielectric_constant": 14.7, "mean_born_charges_e": {"Ga": 3.03, "In": 3.35, "O": -2.08, "Sn": 4.07}}, "notes_on_the_results": {"remarks": ["1 of the 6 melts showed Bragg peaks at first, and ended amorphous only when cooled again, faster."]}, "run_times": ["r²SCAN+rVV10 relaxation, perturbation theory with a field and Allen–Feldman sums in our DFT code (102 atoms): 684 s on 16 vCPUs (AMD EPYC)."]}